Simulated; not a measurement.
{"formula": "K2Pr4O2Cl9", "space_group": "P2_1/m", "property": "band gap", "method": {"name": "HSE06, without phonons or spin–orbit coupling", "program": "our DFT code", "known_error": "We have no test on such magnets, and in our tests on 44 magnetic insulators of 3d metals HSE06 missed the measured gap by 0.7 eV on average."}, "notes": ["The least direct gap is taken within one spin.", "HSE06's band edges were sought on its k-mesh, at points where the ground state's bands lie at or near their edges, and where its own levels pointed to a narrower gap. So a place that symmetry doesn't fix is usually taken from those bands, and is only rough.", "Real 4f levels can lie within the gap, and absorb light below it.", "Coordinates of k are in the reciprocal axes of the conventional cell.", "The remaining notes are on the crystal's structure and ground state.", "Pr is calculated as trivalent, with its 4f electrons held in the core, so their moment and levels are left out. Its PAW file is pslibrary's, regenerated with an added f projector that was set by agreement with VASP.", "Pr's filled 4f level can really lie above the anions' bands, and narrow the gap greatly. Pr₂O₃'s measured optical gap is 3.9 eV (quoted by Boust et al., arXiv:2110.00400), while in our test HSE06 gave 5.3 with Pr's 4f shell frozen.", "r²SCAN+rVV10 can choose the wrong magnetic order, or give one to a crystal that really has none."], "caution": "The crystal's structure or ground state is in some doubt; see the notes after the results.", "values": {"band_gap_eV": 1.03, "gap_type": "indirect", "valence_top_at": "zone-boundary point k = (0.5, 0, −0.5)", "conduction_bottom_at": "near k = (0, 0.3, 0)", "least_direct_gap_eV": 1.14, "least_direct_gap_at": "near k = (0, 0.3, 0)"}, "structure": {"cell": {"a": 8.339, "b": 11.362, "c": 9.433, "beta": 104.71}, "sites": [["K", "4f", 0.2424, 0.0547, 0.4454], ["Pr", "2e", 0.6145, 0.25, 0.2167], ["Pr", "2e", 0.6205, 0.25, 0.8385], ["Pr", "4f", 0.2799, 0.0435, 0.9529], ["O", "4f", 0.4526, 0.6218, 0.9889], ["Cl", "2e", 0.2464, 0.25, 0.1374], ["Cl", "2e", 0.2484, 0.25, 0.7502], ["Cl", "2e", 0.6014, 0.25, 0.5233], ["Cl", "4f", 0.1015, 0.5912, 0.13], ["Cl", "4f", 0.1196, 0.5845, 0.6895], ["Cl", "4f", 0.4907, 0.501, 0.2775]], "relaxed_in": "r²SCAN+rVV10", "starting_structure": "a measured one from the Crystallography Open Database"}, "ground_state": {"method": "r²SCAN+rVV10", "program": "our DFT code", "energy_above_hull_meV_per_atom": 46, "band_gap_eV": 0.68, "magnetic_order_without_4f_moments": "ferromagnetic", "kind_of_order_is_decided_in_this_method": false}, "notes_on_the_results": {"notes": ["Both edges belong to the majority spin.", "The remaining notes are on the crystal's structure and ground state.", "The magnetic order is undecided, since a rougher run with opposed spins, which are slight within the atomic spheres, ended near or below parallel spins and wasn't followed up."]}, "run_times": {"this_property": ["Our DFT code, HSE06 single point with band energies (34 atoms, 8 k-points, bands at 8 k-points, spin-polarised): 15 min on 32 vCPUs (AMD EPYC)."]}}